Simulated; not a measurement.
{"property": "binding of a point defect to a dislocation", "host": "Si", "host_structure": "diamond-cubic", "dislocation": "Frank partial of vacancy type", "burgers_vector": "1/3⟨111⟩, 3.14 Å long", "line": "⟨110⟩", "fault_plane": "{111}", "form": "5/7 ring, with every atom fourfold (rings as seen along the line), which in r²SCAN lies 0.07 eV/Å above the lowest form found", "defect": "Se in place of Si", "series": ["Substitutes for Si, and its vacancy, at the Frank partial of vacancy type in Si, by defect", "Se in place of Si at the dislocations of Si, by dislocation", "Substitutional Se at the Frank partial of vacancy type in diamond-cubic elements, by host"], "definition": "The defect's energy in the perfect crystal less that at its best place found at the core, each over the same cell without it, so that a positive value means attraction. The defect is defined by the atoms added and removed, and may take any shape. The main value has the Fermi level at the middle of each method's own gap, and on each side the charge that HSE06 makes stable there, among those found. The cores' own bands keep their filling.", "cell": "A periodic cell of 616 atoms, 15.4 Å long along the line, has two straight dislocations of opposite sign, joined by a ribbon of intrinsic stacking fault. Each lies 16 Å from the nearest other, and the cell was strained to cancel its mean stress, except along the line. One dislocation takes the defect.", "method": "Plane-wave PAW DFT in our DFT code, at 0 K, with no vibrations or spin–orbit coupling. Every run has a cutoff of 330 eV (the middle of its fade, and below the program's default for many elements) and Gaussian smearing of 0.01 eV. r²SCAN relaxed the structures, at its own lattice. The values in HSE06 and a dielectric-dependent r²SCAN hybrid (8.5% exact exchange, which is 1/ε∞ in r²SCAN) are single points on those. Each supercell's energy follows our DFT code's search for lower electronic states, magnetic ones included. The reference is a perfect supercell of 576 atoms with the same length along the line. Forces are under 0.02 eV/Å, at the k-point (¼, ¼, ¼). Charged cells have Kumagai and Oba's correction, with r²SCAN's static permittivity (a mean of 11.7), and the two cells are aligned by the potential at the atoms farthest from the cores. A charge counts only where our own test finds its carriers bound to the defect, and not spread through the cell or along a core. A carrier that only a hybrid's own relaxation would trap is missed.", "search": "At the core the learned potential PET-MAD made 65 relaxations, from unlike sites and from random leaps. At each charge of the main search another learned potential relaxed 45 starts. DFT relaxed 15 structures: the lowest of those and some sites picked for their strain or bonding, and at other charges its own lowest and some with a bond opened. The perfect crystal was searched likewise, with 6 in DFT.", "known_errors": "This kind of calculation missed its small check against measurements. In Si, r²SCAN binds neutral O 44% and neutral B 90% more strongly than measured, and neutral Au 53% more weakly, though measurements average over sites. A weaker check of sites, mostly against images of nitride alloys, passed with 9 of 10: in eight cases in GaN, AlN and diamond (four from one experiment) r²SCAN puts the solute on the observed side of the core, as its size alone would, and in GaN it picks the dislocation that gathers more Al, but not the one that gathers more Mg. Binding energies in other hosts, and the charge levels, are unchecked. In 15 repeats, a cell with 1.8 times the atoms changed r²SCAN's binding by 0.025 eV (3%) on average, and by up to 0.08 eV (20%) for a charged dopant in GaAs. In 5, a longer line changed it by 0.016 eV (1%) on average. In 29 random cases, two searches from different seeds, one twice as wide and neither with exchanges of atoms, gave main values within 0.05 eV in 25. For a vacancy and an interstitial in SiC they differed by 0.6 and 0.7 eV (19 and 66%). In 6 cases the energy at some charge differed by over 0.1 eV, so the other charges and the levels are less sure. On 67 bindings in 14 semiconductors, r²SCAN in VASP differed by 0.024 eV (2%) on average, and at most by 0.18 eV (43%), for Cu in InP. That leaves out five in which VASP ended in another spin state, and those in which it gave no value. In 58 tests of r²SCAN, PBEsol and RPBE on small cells, these settings gave forces within 0.5% of those at 600 eV with the default cores.", "charge": {"at_the_core": 0, "in_the_perfect_crystal": 1}, "binding_energy_eV": {"r²SCAN": 1.62, "HSE06": 1.63, "dielectric-dependent r²SCAN hybrid": 1.66}, "agreement": "All find attraction. They span 0.04 eV, or 2% of their mean size.", "by_charge": {"+2": {"r²SCAN at the core": "3 Si at 2.33–2.41 Å, 0.0 μB, but not stable while the clean core is neutral, so the core itself may hold these carriers", "r²SCAN in the perfect crystal": "4 Si at 2.52 Å, 0.0 μB"}, "+1": {"r²SCAN at the core": "3 Si at 2.32–2.40 Å, 1.0 μB, and metastable, as freeing carriers to a band gains 0.15 eV", "r²SCAN in the perfect crystal": "4 Si at 2.54 Å, 1.0 μB"}, "0": {"r²SCAN at the core": "3 Si at 2.37–2.94 Å, 0.0 μB", "r²SCAN in the perfect crystal": "4 Si at 2.55–2.56 Å, 0.0 μB", "binding_eV": {"r²SCAN": 1.81, "HSE06": 1.97}}, "−2": {"r²SCAN at the core": "not calculated", "r²SCAN in the perfect crystal": "leaves electrons in a band"}}, "charge_levels": {"about": "Transitions between the charges that count, in eV above the perfect crystal's valence edge, so with no shallow, hydrogen-like ones. HSE06 has only the charges that r²SCAN makes stable, or nearly so, in or near its gap, at the core or in the crystal. The core's are given only within the window in which the clean core stays neutral, as judged by the clean array's bands and by opening a bond to trap two carriers.", "r²SCAN": {"crystal's_gap": 0.77, "in_the_perfect_crystal": {"+2/+1": 0.23, "+1/0": 0.58}, "window": [0.15, 0.54], "at_the_core": "none found", "binding_eV_with_the_Fermi_level_at_the_window's_ends": [1.3, 1.77]}, "HSE06": {"crystal's_gap": 1.15, "in_the_perfect_crystal": {"+2/+1": 0.56, "+1/0": 0.92}, "window": [0.17, 0.92], "at_the_core": "none found", "binding_eV_with_the_Fermi_level_at_the_window's_ends": [0.84, 1.97]}}, "by_place": {"about": "r²SCAN's binding at each unlike place that it relaxed, with the charge 0 there and in the perfect crystal.", "columns": ["x from the core's middle (Å)", "y", "the clean site's volume (% over the crystal's)", "nearest atoms", "binding (eV)"], "rows": [[1.9, -1.4, 5.8, "3 Si at 2.37–2.94 Å", 1.81], [-1.0, 1.3, -5.0, "3 Si at 2.31–2.40 Å", 1.16], [-0.4, 0.0, -3.4, "4 Si at 2.43–2.86 Å", 1.13], [2.8, -0.1, 4.9, "3 Si at 2.41–2.63 Å", 0.98], [2.6, 2.9, 9.8, "3 Si at 2.45–2.49 Å", 0.96], [-3.2, 1.0, -10.0, "4 Si at 2.37–2.50 Å", 0.58], [-7.3, 10.8, 0.2, "4 Si at 2.46–2.68 Å", 0.08, "between the dislocations"]]}, "structures_in_r²SCAN": {"about": "Of the main states. Atoms are given in Å from the guest, with z along the line, and at the core y normal to {111}. The crystal's nearest neighbours are 2.36 Å apart. A Löwdin charge depends on its basis, and suits only a comparison of the two places.", "clean_core": {"period_ang": 3.85, "in_7.70_ang_of_line": {"rings_of_3_4_5_or_7_atoms": {"5": 4, "7": 6}, "atoms_without_their_four_usual_neighbours": {}}, "shortest_and_longest_bonds_ang": {"Si–Si": [2.26, 2.56]}, "least_and_greatest_bond_angle_deg": [85, 134]}, "at_the_core": {"ang_from_the_core's_middle": 2.4, "side": "away from the extra half-plane (stretched)", "clean_site's_Voronoi_volume_percent_over_the_crystal's": 5.8, "clean_site's_neighbours": {"Si": 4}, "electron's_potential_energy_at_the_clean_site_over_the_far_atoms'_eV": -0.27, "nearest_atoms": "3 Si at 2.37–2.94 Å", "ang_off_its_site": 0.68, "host_atoms_that_moved_over_0.3_bonds": 0, "Lowdin_charge_e": -0.21, "moment_added_to_the_cell_muB": 0.0, "atoms": ["Se 0.00 0.00 0.00", "Si -0.27 -2.36 0.00", "Si 0.96 1.35 1.76", "Si -1.91 1.47 -1.69", "Si 0.40 1.68 -2.44", "Si -2.14 1.25 2.37", "Si -0.21 0.39 3.50", "Si 2.74 0.73 -2.14", "Si 0.79 -2.79 -2.06", "Si 0.91 -2.92 1.90", "Si -2.60 2.48 0.33", "Si 3.16 0.64 1.71", "Si 3.04 -1.80 1.78", "Si 2.93 -1.72 -2.07", "Si -3.56 -0.38 -1.80", "Si -2.43 -3.39 0.04"]}, "in_the_perfect_crystal": {"nearest_atoms": "4 Si at 2.54 Å", "ang_off_its_site": 0.0, "host_atoms_that_moved_over_0.3_bonds": 0, "Lowdin_charge_e": 0.04, "moment_added_to_the_cell_muB": 1.0, "guest's_Hirshfeld_moment_muB": 0.05, "charge_correction_eV": 0.07, "atoms": ["Se 0.00 0.00 0.00", "Si 0.00 2.54 0.00", "Si 1.20 -0.85 -2.07", "Si -2.39 -0.85 0.00", "Si 1.20 -0.85 2.07", "Si -0.02 0.01 -3.87", "Si -0.02 0.01 3.88", "Si -1.13 3.15 -1.95", "Si -2.22 -3.18 0.00", "Si -1.13 3.15 1.95", "Si 1.11 -3.18 -1.92", "Si -3.35 0.01 -1.95", "Si 2.26 3.15 0.00", "Si 1.11 -3.18 1.92", "Si -3.35 0.01 1.95", "Si 3.37 0.01 -1.92", "Si 3.37 0.01 1.92"]}}, "run_times": ["r²SCAN relaxation of the host alone in the dipole's cell, with a search for lower electronic states, in our DFT code (616 atoms): 462 s on 32 vCPUs (AMD EPYC).", "a search of a defect's sites and shapes, with the learned potential PET-MAD, 2 runs (576 to 616 atoms): 180 to 188 s each on 16 vCPUs (AMD EPYC, Intel Xeon).", "r²SCAN relaxation of the defect in the dipole's cell, with a search for lower electronic states, in our DFT code, 15 runs (616 atoms): 32 to 85 s each on one H100.", "relaxations with a learned potential, and not DFT, 8 runs (576 to 616 atoms): 3 to 6 s each on one shared H100.", "r²SCAN relaxation of the host after the guest has left, in the dipole's cell, with a search for lower electronic states, in our DFT code (616 atoms): 32 s on one H100.", "HSE06 single point of the defect in the dipole's cell, with a search for lower electronic states, in our DFT code, 3 runs (616 atoms): 60 to 62 s each on one H100.", "HSE06 single point of the host alone in the dipole's cell, with a search for lower electronic states, in our DFT code (616 atoms): 51 s on one H200.", "r²SCAN relaxation of carriers that the clean core traps, in the dipole's cell, with a search for lower electronic states, in our DFT code, 2 runs (616 atoms): 401 to 707 s each on 32 vCPUs (AMD EPYC).", "dielectric-dependent r²SCAN hybrid single point of the defect in the dipole's cell, with a search for lower electronic states, in our DFT code (616 atoms): 75 s on one H100.", "dielectric-dependent r²SCAN hybrid single point of the host alone in the dipole's cell, with a search for lower electronic states, in our DFT code (616 atoms): 67 s on one H200.", "r²SCAN relaxation of the host alone in the perfect supercell, with a search for lower electronic states, in our DFT code (576 atoms): 321 s on 32 vCPUs (AMD EPYC).", "r²SCAN relaxation of the defect in the perfect supercell, with a search for lower electronic states, in our DFT code, 6 runs (576 atoms): 30 to 69 s each on one H100.", "HSE06 single point of the defect in the perfect supercell, with a search for lower electronic states, in our DFT code, 3 runs (576 atoms): 51 to 53 s each on one H100.", "HSE06 single point of the host alone in the perfect supercell, with a search for lower electronic states, in our DFT code (576 atoms): 47 s on one H100.", "dielectric-dependent r²SCAN hybrid single point of the defect in the perfect supercell, with a search for lower electronic states, in our DFT code (576 atoms): 69 s on one H100.", "dielectric-dependent r²SCAN hybrid single point of the host alone in the perfect supercell, with a search for lower electronic states, in our DFT code (576 atoms): 56 s on one H200."]}